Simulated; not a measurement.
{"formula": "Mg2Co3O8", "space_group": "P6_3mc", "property": "relaxed structure and formation energy", "method": {"name": "r²SCAN+U (U = 2.3 eV on Co)", "program": "dft", "known_error": "On oxides and halides with a U in our tests, it missed measured formation enthalpies by 0.03 eV per atom and volumes by 1% on average. Its competing phases and elements may have used any of our builds. Put on one zero, their energies agreed within 0.13 meV per atom in nine of ten, but about one magnetic run in fifty ended in another state."}, "notes": ["A learned potential took the relaxation's first steps, and DFT finished it. No distortion of lower symmetry was looked for, except any that an order of spins or orbitals brings, so the crystal may be unstable against one.", "The hull is built from a list of measured and predicted phases of these elements, in the same method. Most of those were relaxed by a learned potential and then loosely by DFT, which in a few left the potential's cell as it was.", "The energies of the metals with a U, and of O₂, F₂ and Cl₂, each have a shift that is fitted to measured formation enthalpies.", "A label such as Mg1 counts that element's sites, in the structure's order.", "The formation energy is relative to hcp Mg, Co's fitted energy and O₂'s fitted energy.", "The relaxed crystal is itself among the listed phases, one from the Materials Project.", "In our tests on oxides, the gap in r²SCAN with a U missed measured ones by 0.5 eV on average, and was about as often too wide as too narrow.", "r²SCAN+U can choose the wrong magnetic order, or give one to a crystal that really has none."], "caution": "Some of these results are doubtful; see the notes after them.", "structure": {"cell": {"a": 5.648, "c": 9.236}, "sites": [["Mg", "2b", "1/3", "2/3", 0], ["Mg", "2b", "1/3", "2/3", 0.4033], ["Co", "6c", 0.1641, 0.8359, 0.6802], ["O", "2a", 0, 0, 0.0733], ["O", "2b", "1/3", "2/3", 0.788], ["O", "6c", 0.1575, 0.8425, 0.2788], ["O", "6c", 0.4813, 0.5187, 0.5655]], "relaxed_in": "r²SCAN+U (U = 2.3 eV on Co)", "before_relaxation": {"source": "a calculated one from the Alexandria database", "space_group": "P6_3mc", "cell": {"a": 5.714, "c": 9.327}, "sites": [["Mg", "2b", "1/3", "2/3", 0], ["Mg", "2b", "1/3", "2/3", 0.4023], ["Co", "6c", 0.1642, 0.8358, 0.6791], ["O", "2a", 0, 0, 0.0728], ["O", "2b", "1/3", "2/3", 0.7867], ["O", "6c", 0.1574, 0.8426, 0.2771], ["O", "6c", 0.481, 0.519, 0.5644]]}}, "values": {"formation_energy_eV_per_atom": -1.593, "energy_above_hull_meV_per_atom": 79, "band_gap_eV": 1.4, "gap_is_direct": true, "least_direct_gap_eV": 1.4, "density_g_per_cm3": 4.6, "volume_Å3_per_atom": 9.81, "magnetic_order": "ferromagnetic", "kind_of_order_is_decided_in_this_method": false, "net_moment_μB_per_formula_unit": 3.0, "dimensions_of_bonding": 3, "is_polar": true, "nearest_neighbours_Å": {"Co–O": 1.82, "Mg–O": 1.91}, "neighbours": {"Mg1": "4 O (3 at 1.91 and 1 at 1.96 Å) [MgO₄ tetrahedron]", "Mg2": "6 O (3 at 2.07 and 3 at 2.08 Å) [MgO₆ octahedron, angles 74 to 96°]", "Co": "6 O at 1.82 to 1.93 Å [CoO₆ octahedron, angles 82 to 98°]", "O1": "3 Co at 1.88 Å", "O2": "3 Co at 1.93 Å and 1 Mg at 1.96 Å", "O3": "2 Co at 1.82 Å (100° apart) and 1 Mg at 2.07 Å", "O4": "2 Co at 1.89 Å and 2 Mg at 1.91 and 2.08 Å"}, "shortest_distances_of_other_pairs_Å": {"Co–Co": 2.78, "Mg–Co": 3.05, "Mg–Mg": 3.38}, "lowest_mixture_of_other_formulas": [{"formula": "MgCo2O4", "space_group": "Fd-3m", "share_of_atoms": 0.783, "formation_energy_eV_per_atom": -1.78, "structure_is_from": "the Materials Project"}, {"formula": "O2", "share_of_atoms": 0.112}, {"formula": "Mg6CoO8", "space_group": "Fm-3m", "share_of_atoms": 0.105, "formation_energy_eV_per_atom": -2.65, "structure_is_by_analogy": true}], "energy_above_that_mixture_meV_per_atom": 79}, "notes_on_the_results": {"notes": ["The lowest orders that were compared lie within 1 meV per magnetic atom of each other, so in this method the crystal would order only below about 10 K, if at all, unless other pairs of spins couple more strongly.", "Through its 4 O, Mg1 shares corners with 3 Mg (Mg–O–Mg 116°) and 9 Co. Through its 6 O, Mg2 shares edges with 3 Co, and corners with 3 Mg (Mg–O–Mg 116°) and 6 Co. Through its 6 O, Co shares edges with 1 Mg and 4 Co, and corners with 5 Mg.", "Another structure of this formula, one from the Materials Project in space group P-1, lies 12 meV per atom above the crystal.", "The magnetic order is undecided, since the lowest states are too close to rank with confidence.", "The gap depends on the order: in r²SCAN+U and on the same k-points, another state, with opposed spins and no net moment, has a gap that is 0.23 eV wider.", "Occupations of the d shells' natural orbitals, out of 1 for each spin, with U = 2.3 eV on Co: Co, majority 1.00, 0.99 × 2, 0.51, 0.49 and minority 0.99 × 2, 0.49, 0.35, 0.29.", "The electrons with a U may settle in several states, and this is the lowest that a search found in this cell.", "The band gap is direct, at H. Both edges of the gap belong to the minority spin. The conduction bands are as low at K, to within 0.01 eV."]}, "run_times": {"relaxation_and_ground_state": ["The learned potential PET-OMat, first guess at the structure, which DFT may not use (26 atoms): 11 s on 4 vCPUs (AMD EPYC).", "r²SCAN+U single point, 13 runs (26 atoms): from 11 s (48 k-points, light settings) to 89 s (48 k-points, spin-polarised) on 4 vCPUs (AMD EPYC), summing to 7.0 min.", "r²SCAN+U single point, 19 runs (spin-polarised): from 14 s (26 atoms, 48 k-points, light settings) to 2.2 min (26 atoms, 144 k-points, light settings) on 16 vCPUs (AMD EPYC), summing to 12 min.", "r²SCAN+U search for the lowest filling of the orbitals, 3 runs (26 atoms, 18 k-points, spin-polarised, light settings): 24 s to 7.6 min each on 4 vCPUs (AMD EPYC), summing to 11 min.", "r²SCAN+U single point (26 atoms, 48 k-points, spin-polarised): 56 s on 4 vCPUs (AMD EPYC).", "r²SCAN+U relaxation (26 atoms, 48 k-points, spin-polarised, 6 steps): 17 s on 16 vCPUs (AMD EPYC).", "r²SCAN+U single point with band energies, 3 runs (26 atoms, 192 k-points, spin-polarised): from 42 s (bands at 50 k-points) to 46 s (bands at 62 k-points) on 16 vCPUs (AMD EPYC), summing to 2.2 min.", "Together these used 5.2 vCPU-hours."]}}